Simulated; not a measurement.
{"material": "amorphous Fe₄₉Co₂₀Al₁₆B₁₅", "nominal_atomic_percent": {"Al": 16.0, "B": 15.0, "Co": 20.0, "Fe": 49.0}, "how_its_cells_were_made": "The learned potential PET-OMat-S 1.0 cooled 4 melts of about 100 atoms (starting temperature 2500 to 2700 K) at 68 to 74 K/ps, with its pressure corrected to DFT's, to 45% of their starting temperature, and then to 300 K in a few ps. VASP, in r²SCAN at one k-point, with collinear spin from a ferromagnetic start, then relaxed each glass's atoms and volume at 0 K. So fast a quench leaves more disorder than a real glass has, and the composition may really crystallise or unmix.", "cell": "Number 3 of 4. One cell's values scatter about the glass's.", "atoms_in_the_cell": {"Al": 16, "B": 15, "Co": 19, "Fe": 48}, "structure": {"method": "A learned potential's quench, relaxed in r²SCAN by VASP.", "cubic_cell_side_angstrom": 10.252, "positions_angstrom": {"Al": [[1.24, 9.53, 6.04], [4.64, 8.68, 6.44], [6.21, 3.45, 1.12], [2.72, 4.73, 3.97], [6.3, 6.45, 3.65], [5.35, 2.16, 9.15], [9.95, 5.29, 2.97], [0.41, 1.96, 5.82], [2.07, 0.89, 3.85], [3.68, 5.98, 0.25], [4.94, 4.47, 6.89], [5.45, 1.74, 6.55], [2.37, 7.21, 6.59], [1.6, 8.16, 2.4], [8.01, 7.68, 0.04], [9.04, 9.95, 6.82]], "B": [[1.25, 9.57, 9.57], [8.11, 5.16, 1.43], [6.7, 10.23, 3.81], [9.7, 7.51, 3.69], [10.04, 5.14, 8.77], [7.07, 5.22, 7.61], [6.63, 6.52, 8.71], [5.51, 0.7, 2.82], [2.22, 2.52, 9.47], [7.95, 8.0, 6.27], [4.68, 9.44, 0.54], [2.74, 3.99, 1.86], [9.6, 3.6, 9.5], [9.07, 0.9, 0.91], [3.0, 6.79, 3.37]], "Co": [[0.97, 10.12, 1.22], [6.36, 2.12, 4.26], [0.62, 4.29, 5.18], [5.16, 1.09, 0.95], [0.43, 8.36, 8.06], [7.09, 4.33, 5.66], [0.34, 1.89, 10.15], [8.32, 6.93, 2.35], [1.89, 5.89, 1.84], [9.87, 7.84, 5.82], [2.63, 4.79, 6.34], [6.98, 3.24, 7.9], [6.74, 9.9, 5.88], [8.98, 3.11, 4.21], [3.83, 3.33, 0.3], [7.02, 10.07, 10.25], [7.2, 0.74, 8.1], [4.15, 6.49, 4.98], [10.1, 1.39, 2.64]], "Fe": [[9.33, 1.92, 8.05], [3.01, 0.58, 9.9], [2.84, 8.37, 0.21], [8.62, 6.02, 5.02], [4.11, 2.5, 2.86], [9.04, 4.17, 6.99], [7.34, 4.29, 3.14], [4.52, 5.09, 2.35], [5.49, 4.8, 9.28], [8.64, 0.62, 4.28], [0.97, 3.47, 8.01], [4.95, 9.97, 8.62], [3.3, 2.44, 7.74], [1.24, 6.73, 4.47], [1.51, 6.44, 9.13], [9.34, 9.94, 9.46], [0.43, 5.84, 6.91], [6.89, 8.54, 8.04], [3.03, 4.58, 8.61], [5.15, 4.19, 4.45], [9.86, 5.68, 0.5], [7.47, 1.41, 2.22], [1.32, 4.14, 0.24], [0.27, 7.92, 0.3], [7.94, 2.0, 6.1], [1.29, 0.84, 8.09], [6.3, 6.05, 1.03], [7.88, 8.44, 4.26], [5.38, 8.61, 4.13], [6.38, 6.72, 6.26], [4.29, 7.62, 2.1], [2.78, 8.98, 8.18], [2.21, 1.93, 1.43], [3.6, 9.99, 2.26], [5.46, 7.81, 9.94], [1.12, 3.21, 3.06], [2.98, 8.75, 4.4], [8.93, 9.3, 1.94], [3.16, 0.51, 6.49], [7.94, 4.89, 9.59], [6.44, 8.9, 1.98], [0.19, 9.42, 3.87], [8.69, 6.77, 7.91], [3.31, 2.68, 5.3], [4.51, 0.5, 4.57], [4.34, 6.78, 8.1], [7.91, 2.15, 9.92], [9.09, 3.28, 1.44]]}}, "density": {"method": "The volume that VASP's r²SCAN gave after the learned potential's quench.", "known_error": "Against 31 measured amorphous metals it was 3% high on average, and its root-mean-square error in a change was 9%.", "g_per_cm3": 6.77}}